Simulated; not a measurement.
{"formula": "Cr3Ga", "space_group": "Pm-3n", "property": "relaxed structure and ground state", "method": {"name": "r²SCANh", "program": "dft", "in_general": "The crystal is relaxed with density functional theory in a plane-wave PAW code, using r²SCANh, a hybrid of r²SCAN with a tenth of exact exchange, with spin. DFT starts from a learned potential's guess (PET-MAD or PET-OMat) where that lies near the starting structure, and from the starting structure too where the guess goes far. A few collinear magnetic orders are tried wherever a moment survives, and the relaxation keeps the starting symmetry unless such an order lowers it. All this is at 0 K, for perfectly ordered crystals, without zero-point energy, spin–orbit coupling, a Hubbard U or long-range dispersion forces. Here r²SCAN relaxes each crystal first and searches its magnetic orders. r²SCANh then relaxes it again on a coarser k-mesh, and its energy is corrected to the usual mesh by the change that r²SCAN shows between the two. That leaves an error of about 2 meV per atom in an insulator, and up to 20 in a metal. Where both functionals give a crystal no moments and a gap of over 0.15 eV, and r²SCAN shows that the coarser mesh displaces its structure, that is corrected in the same way.", "caveats": ["In a magnetic alloy or element, r²SCANh has several states of the d orbitals, and one of lower symmetry may lie below this one. In our tests in HSE06 one did in four of eight such metals, by 0.04 to 0.21 eV per atom."]}, "notes": ["In a magnetic alloy or element, r²SCANh has several states of the d orbitals, and one of lower symmetry may lie below this one. In our tests in HSE06 one did in four of eight such metals, by 0.04 to 0.21 eV per atom.", "r²SCANh began from r²SCAN's result, and ran on a coarser k-mesh. Its energy is corrected to the usual mesh by the change that r²SCAN shows between the two, which in a metal leaves it uncertain by 5 to 20 meV per atom."], "values": {"volume_Å3_per_atom": 15.05, "density_g_per_cm3": 6.23, "formation_energy_eV_per_atom": -0.058, "band_gap_eV": 0.0, "magnetic_order": "antiferromagnetic", "net_spin_moment_μB_per_formula_unit": 0.0, "largest_atomic_spin_moment_μB": 3.33}, "structure": {"cell": {"a": 4.938}, "sites": [["Cr", "6c", 0.25, 0, 0.5], ["Ga", "2a", 0, 0, 0]], "relaxed_in": "r²SCANh", "starting_structure": "a measured one from the Crystallography Open Database", "before_relaxation": {"space_group": "Pm-3n", "cell": {"a": 4.652}, "sites": [["Cr", "6c", 0.25, 0, 0.5], ["Ga", "2a", 0, 0, 0]]}}, "measured": ["Measured at an unlisted temperature: a = 4.652 Å (Girgis, Journal of the Less-Common Metals 65, 1, 1979; COD 1524415). The relaxed volume is 19.6% larger."], "notes_on_the_results": {"notes": ["Relaxed Cr₃Ga: space group Pm-3n, 8 atoms in the primitive cell, 15.05 Å³ per atom, 6.23 g/cm³", "Neighbours: Cr has 10 Cr (2 at 2.47 and 8 at 3.02 Å) and 4 Ga at 2.76 Å. Ga has 12 Cr at 2.76 Å [icosahedron].", "Formation energy: −0.058 eV per atom, from antiferromagnetic bcc Cr (space group Im-3m) and α-Ga (space group Cmce).", "Magnetism: antiferromagnetic, with no net moment. Spins are opposed in all of the Cr–Cr pairs at 2.47 Å and in half at 3.02 Å. The spins form alternating (111) layers, 1.4 Å apart. The moments within atomic spheres, whose radii are about 0.4 of each atom's shortest bond and so grow with it, are Cr ±3.33 μB. This order is the lowest that a search in r²SCAN found from 23 collinear starts. In r²SCAN itself, the best order with opposed spins lies 204 meV per Cr below parallel spins.", "This order strains the crystal by up to 0.3% and shifts atoms by up to 0.07 Å, which is averaged out in the structure above.", "r²SCAN had relaxed the crystal to 14.34 Å³ per atom.", "Band gap (r²SCANh): none, so it is a metal."]}, "run_times": {"this_calculation": ["r²SCAN single point, 26 runs: from 3 s (8 atoms, 432 k-points, light settings) to 53 s (8 atoms, 686 k-points, spin-polarised) on 4 vCPUs, summing to 7.6 min.", "r²SCAN single point, 9 runs (16 atoms, spin-polarised): from 7 s (5×5×5 k-mesh, light settings) to 18 s (384 k-points) on 16 vCPUs, summing to 94 s.", "r²SCAN relaxation (8 atoms, 500 k-points, 5 steps): 5 s on 4 vCPUs (AMD EPYC).", "r²SCAN relaxation, 6 runs (spin-polarised): from 12 s (8 atoms, 500 k-points, 2 steps) to 32 s (16 atoms, 6×6×6 k-mesh, 9 steps) on 16 vCPUs, summing to 2.2 min.", "r²SCANh single point, 2 runs (8 atoms, 128 k-points, spin-polarised): 1.8 to 2.3 min each on 16 vCPUs (AMD EPYC).", "r²SCANh relaxation (8 atoms, 128 k-points, spin-polarised, 6 steps): 7.4 min on 16 vCPUs (Intel Xeon).", "Together these used 4.6 vCPU-hours."]}}